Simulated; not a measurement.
{"formula": "MgZnS2", "space_group": "Pna2_1", "property": "spin–orbit splittings at the band edges", "method": {"name": "r²SCAN with spin–orbit coupling", "program": "dft", "known_error": "In our tests on 11 semiconductors with no atom heavier than tellurium, r²SCAN's split-off energies were typically 5% under the measured ones (in Carrier and Wei, arXiv:cond-mat/0403409), while its gaps are usually too narrow, and its spin splittings have had only one test against measurement (Sakano et al., arXiv:1205.3005)."}, "notes": ["The bands, and so the gap, were made self-consistent with spin–orbit coupling, with no atom moved.", "The remaining notes are on the crystal's structure and ground state.", "The gap in r²SCAN is typically 20 to 30% too narrow, by our tests."], "values": {"r²SCAN_gap_without_the_coupling_eV": 3.49, "r²SCAN_gap_with_the_coupling_eV": 3.47, "valence_top_at": "Γ", "conduction_bottom_at": "Γ", "valence_split_off_energy_eV": 0.066, "valence_spin_splitting_meV": 0, "valence_spin_splitting_coefficient_α_eV_Å": 0.09, "conduction_spin_splitting_meV": 0, "conduction_spin_splitting_coefficient_α_eV_Å": "under 0.05"}, "structure": {"cell": {"a": 6.774, "b": 7.842, "c": 6.363}, "sites": [["Mg", "4a", 0.0871, 0.1236, 0], ["Zn", "4a", 0.0802, 0.6258, 0.0021], ["S", "4a", 0.0743, 0.6183, 0.3703], ["S", "4a", 0.091, 0.1321, 0.3857]], "relaxed_in": "r²SCAN", "starting_structure": "a calculated one from the Alexandria database"}, "ground_state": {"method": "r²SCAN", "program": "dft", "energy_above_hull_meV_per_atom": 23, "magnetic_order": "none"}, "notes_on_the_results": {"notes": ["Without the coupling, the valence edge at Γ has three levels within 4.2 meV. With it, the second pair of levels there lies 3.3 meV lower than the first, and the third 68 meV lower. That fits one threefold level which the crystal field has split, with a split-off energy of 66 meV, though the levels' orbitals weren't examined.", "Without the coupling, the conduction edge isn't a threefold level that lies clear of the other bands, so it gets no split-off energy.", "Spins at the valence edge: the band's two branches lie within 1 meV of each other. Near Γ they part by 2αk, with a linear coefficient α of 0.09 eV Å along [1 0 0] and next to nothing across it. The spins keep mostly to one axis, along [0 1 0]. Their component along it makes up 100% of their squared length, with each direction of k weighted by its splitting squared. By the same measure, Rashba's pattern makes up 50%. But the spin–orbit field that splits the branches keeps less to one axis than the spins do, since they follow it more fully along some axes than along others. The field's share, which is the largest α² over the sum of α² along α's three principal axes, is 94%, and counts as the overall share.", "Spins at the conduction edge: the band's two branches lie within 1 meV of each other. Near Γ they have no splitting that is linear in k, or one with a coefficient under 0.05 eV Å."]}, "run_times": {"this_property": ["r²SCAN+SOC single point with band energies (16 atoms, 36 k-points, with a search for the band edges over many further k-points): 67 s on 16 vCPUs (AMD EPYC)."]}}